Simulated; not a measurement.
{"material": "RhTe on Si(110)", "family": "metallic compounds on silicon and germanium", "design": {"semiconductor": "Si", "face": "(110)", "contact": "RhTe"}, "name": "RhTe on Si(110)", "semiconductor": "Si", "semiconductor_face": "(110)", "contact": "RhTe", "contact_structure": "relaxed from COD 4124647", "contact_space_group": "P6_3/mmc", "spin": "none, so any magnetic order is left out", "terminating_element": null, "segregated_element": null, "method": "Periodic cells of alternating semiconductor and contact, each with two interfaces and its own orientation of the contact, which takes the strain. The learned potential PET-MAD chose each cell's endings and arrangement. Our DFT code then relaxed all but the semiconductor's middle in r²SCAN (PAW, 480 eV). A barrier joins r²SCAN's Fermi level to the bulk's HSE06 band edges through the electrostatic potential in that middle, with spin–orbit coupling in the valence edge. It and the interface energy are means of the cell's two interfaces. The interface energy is against the bulk semiconductor and the strained contact, whose strain energy is the learned potential's, at the chemical potentials given, which are in the middle of any range that is left free, and against the pure element for any added atoms. That with no reservoir has each cell at the potentials that favour it least, of those that the two crystals allow. A relaxation has settled once its forces are under 0.12 eV/Å and the next step promises under 0.03 eV, or once they are under 0.35 eV/Å and two steps have gained under 0.03 eV.", "check_against_measurements": {"summary": "This method failed its comparison with measurements on such contacts. Against published barriers of 12 compound contacts on Si and Ge, half of them sputtered nitrides and most with one reading, it was 0.30 eV off (root mean square). The difference between two contacts was 0.36 eV off, which is worse than the 0.26 eV of predicting none, and had the right sign in only 7 of 18 pairs that differ by 0.2 eV or more. Three of the nitrides, including the worst miss, had an amorphous layer at the interface, which the calculation lacks, but it fails without them too. SiGe and interface energies are unchecked. So these values are this method's, and aren't known to be a real contact's.", "properties": {}}, "notes": ["every interface is clean and at 0 K; the search lets the outer 3 to 4 Å of each crystal mix, which for a reactive metal can take up most or all of the contact, as that may be only 11 Å thick", "the search is short and can miss the lowest arrangement, and the barriers have no image lowering or band bending", "the k-mesh is shifted to leave out the zone's centre, so states at a band's very edge aren't sampled; a negative barrier means that the Fermi level lies in the band, and its size is rough", "VASP supplied the band edges' small steps from the k-mesh to the true extrema, and the spin–orbit shift"], "caution": "Some of these results are doubtful; see the notes after them.", "electron_barrier_eV": 0.57, "hole_barrier_eV": 0.55, "hse06_band_gap_eV": 1.12, "interface_energy_J_per_m2": -0.78, "interface_energy_with_no_reservoir_J_per_m2": -0.3, "values_are": "means over the cells", "cells_without_a_result": 0, "barrier_standard_error_eV": 0.12, "barrier_standard_error_is": "from the difference between a cell's two interfaces", "chemical_potentials_against_the_elements_eV": {"Si": 0.0, "Rh": -0.34, "Te": -0.34}, "cells": [{"contact_face": "(10-10)", "contact_strains_percent": [-4.4, -4.7], "area_angstrom2": 41.8, "formula": "Rh20Si51Te12", "electron_barrier_eV": 0.5, "hole_barrier_eV": 0.62, "interface_energy_J_per_m2": -0.78, "rough_electron_barriers_at_the_semiconductors_upper_and_lower_faces_from_the_field_in_its_middle_eV": [0.26, 0.73], "depth_of_the_deepest_atom_whose_bonding_differs_from_the_bulks_angstrom": 5.9, "k_mesh": [4, 4, 1], "largest_force_eV_per_angstrom": 0.082, "relaxation_settled": true, "thickest_mixed_layer_angstrom": 4.5, "contact_atoms": 32, "contact_atoms_over_3.6_angstrom_from_the_semiconductors": 14, "structure_from_the_learned_potential": {"lattice_angstrom": [[3.846, 5.44, 0.0], [-3.846, 5.44, 0.0], [-1.551, -0.503, 37.583]], "species": ["Te", "Te", "Te", "Te", "Rh", "Rh", "Rh", "Rh", "Si", "Si", "Si", "Si", "Rh", "Rh", "Si", "Si", "Si", "Si", "Si", "Si", "Si", "Si", "Si", "Si", "Si", "Si", "Si", "Si", "Si", "Si", "Si", "Si", "Si", "Si", "Si", "Si", "Si", "Si", "Si", "Si", "Si", "Si", "Si", "Si", "Si", "Si", "Si", "Si", "Si", "Si", "Si", "Si", "Si", "Rh", "Si", "Si", "Rh", "Si", "Rh", "Si", "Si", "Rh", "Si", "Rh", "Rh", "Si", "Si", "Te", "Te", "Te", "Te", "Rh", "Rh", "Rh", "Rh", "Te", "Te", "Te", "Te", "Rh", "Rh", "Rh", "Rh"], "cartesian_positions_angstrom": [[0.102, 6.626, -16.215], [0.091, 1.17, -16.148], [1.997, 3.846, -14.552], [-1.797, 3.889, -14.555], [0.118, 7.563, -13.761], [0.077, 2.167, -13.546], [0.145, 10.35, -13.07], [0.084, 4.828, -12.881], [1.985, 6.385, -12.832], [-1.808, 6.437, -12.741], [0.1, 9.106, -11.18], [0.089, 3.006, -11.215], [-0.096, 6.841, -11.102], [2.071, 5.136, -10.871], [2.074, 7.348, -10.0], [-2.103, 7.191, -9.909], [0.028, 5.006, -9.741], [-3.621, 5.37, -9.567], [1.94, 8.135, -7.729], [-1.927, 8.206, -7.745], [0.036, 9.518, -7.636], [-0.027, 4.08, -7.606], [-1.928, 6.832, -5.805], [1.938, 6.789, -5.791], [-3.829, 5.445, -5.745], [-0.009, 5.48, -5.743], [0.0, 9.519, -3.846], [0.0, 4.08, -3.846], [1.923, 2.72, -3.846], [-1.923, 2.72, -3.846], [-1.923, 6.8, -1.923], [1.923, 6.8, -1.923], [-3.846, 5.44, -1.923], [0.0, 5.44, -1.923], [0.0, 9.519, 0.0], [0.0, 4.08, 0.0], [-1.923, 8.159, 0.0], [-1.923, 2.72, 0.0], [-1.923, 6.8, 1.923], [1.923, 6.8, 1.923], [-3.846, 5.44, 1.923], [0.0, 5.44, 1.923], [0.0, 9.519, 3.846], [0.0, 4.08, 3.846], [-1.923, 8.159, 3.846], [-1.923, 2.72, 3.846], [-1.953, 6.739, 5.658], [1.95, 6.78, 5.764], [-3.858, 5.4, 5.774], [0.038, 5.413, 5.917], [1.805, 2.892, 7.374], [-1.838, 2.515, 7.79], [0.047, 9.33, 7.677], [-1.277, 6.197, 8.093], [-3.579, 6.048, 8.616], [-0.072, 4.064, 8.155], [2.09, 6.501, 9.698], [-0.06, 7.428, 9.713], [-0.094, 9.758, 10.264], [1.293, 4.28, 10.26], [-1.784, 5.662, 10.366], [-1.251, 3.488, 11.028], [-0.115, 1.304, 11.386], [-1.722, 7.774, 11.588], [0.256, 5.872, 11.848], [0.634, 8.298, 12.129], [0.467, 3.644, 12.589], [2.43, 5.828, 13.522], [-1.651, 6.027, 13.66], [0.502, 8.733, 14.989], [0.44, 3.316, 15.216], [2.411, 4.454, 16.686], [-1.476, 4.453, 16.649], [-1.481, 1.681, 15.77], [-1.405, 7.214, 15.888], [-3.386, 6.086, 17.436], [0.48, 6.092, 17.426], [-1.458, 3.398, 19.062], [-1.448, 8.828, 19.072], [0.464, 4.444, 20.682], [-3.372, 4.463, 20.666], [0.488, 7.172, 19.788], [0.454, 1.739, 19.786]]}, "structure_relaxed_in_r2scan": {"lattice_angstrom": [[3.846, 5.44, 0.0], [-3.846, 5.44, 0.0], [-1.527, -0.588, 37.536]], "species": ["Te", "Te", "Te", "Te", "Rh", "Rh", "Rh", "Rh", "Si", "Si", "Si", "Si", "Rh", "Rh", "Si", "Si", "Si", "Si", "Si", "Si", "Si", "Si", "Si", "Si", "Si", "Si", "Si", "Si", "Si", "Si", "Si", "Si", "Si", "Si", "Si", "Si", "Si", "Si", "Si", "Si", "Si", "Si", "Si", "Si", "Si", "Si", "Si", "Si", "Si", "Si", "Si", "Si", "Si", "Rh", "Si", "Si", "Rh", "Si", "Rh", "Si", "Si", "Rh", "Si", "Rh", "Rh", "Si", "Si", "Te", "Te", "Te", "Te", "Rh", "Rh", "Rh", "Rh", "Te", "Te", "Te", "Te", "Rh", "Rh", "Rh", "Rh"], "cartesian_positions_angstrom": [[0.114, 6.746, -16.189], [0.11, 1.277, -16.177], [2.005, 3.909, -14.596], [-1.795, 3.951, -14.583], [0.14, 7.612, -13.666], [0.089, 2.18, -13.557], [0.15, 10.379, -13.041], [0.103, 4.869, -12.914], [2.01, 6.403, -12.858], [-1.822, 6.444, -12.779], [0.156, 9.044, -11.212], [0.089, 3.007, -11.25], [-0.21, 6.778, -11.066], [2.094, 5.186, -10.873], [2.019, 7.392, -10.018], [-2.177, 7.166, -9.872], [0.085, 4.975, -9.72], [-3.645, 5.308, -9.563], [1.94, 8.125, -7.718], [-1.948, 8.174, -7.722], [0.026, 9.476, -7.611], [-0.028, 4.069, -7.567], [-1.933, 6.819, -5.787], [1.941, 6.784, -5.783], [-3.833, 5.434, -5.74], [-0.008, 5.485, -5.727], [0.0, 9.519, -3.846], [0.0, 4.08, -3.846], [1.923, 2.72, -3.846], [-1.923, 2.72, -3.846], [-1.923, 6.8, -1.923], [1.923, 6.8, -1.923], [-3.846, 5.44, -1.923], [0.0, 5.44, -1.923], [0.0, 9.519, 0.0], [0.0, 4.08, 0.0], [-1.923, 8.159, 0.0], [-1.923, 2.72, 0.0], [-1.923, 6.8, 1.923], [1.923, 6.8, 1.923], [-3.846, 5.44, 1.923], [0.0, 5.44, 1.923], [0.0, 9.519, 3.846], [0.0, 4.08, 3.846], [-1.923, 8.159, 3.846], [-1.923, 2.72, 3.846], [-1.992, 6.727, 5.655], [1.926, 6.778, 5.764], [-3.89, 5.377, 5.779], [0.003, 5.426, 5.889], [1.704, 2.956, 7.327], [-1.874, 2.528, 7.786], [-0.018, 9.3, 7.709], [-1.271, 6.269, 8.028], [-3.578, 6.106, 8.557], [-0.139, 4.1, 8.211], [2.124, 6.557, 9.704], [-0.023, 7.446, 9.704], [-0.086, 9.784, 10.153], [1.319, 4.345, 10.239], [-1.802, 5.753, 10.351], [-1.255, 3.595, 10.995], [-0.093, 1.469, 11.362], [-1.648, 7.837, 11.584], [0.308, 5.918, 11.842], [0.691, 8.337, 12.073], [0.498, 3.678, 12.53], [2.515, 5.846, 13.476], [-1.59, 6.07, 13.672], [0.548, 8.724, 15.022], [0.486, 3.373, 15.174], [2.442, 4.493, 16.629], [-1.433, 4.478, 16.584], [-1.396, 1.708, 15.75], [-1.395, 7.26, 15.886], [-3.342, 6.104, 17.445], [0.523, 6.124, 17.422], [-1.426, 3.413, 18.987], [-1.421, 8.85, 18.999], [0.493, 4.484, 20.618], [-3.334, 4.492, 20.622], [0.51, 7.203, 19.774], [0.494, 1.768, 19.768]]}}, {"contact_face": "(10-10)", "contact_strains_percent": [-4.4, -4.7], "area_angstrom2": 62.8, "formula": "Rh28Si78Te18", "electron_barrier_eV": 0.65, "hole_barrier_eV": 0.47, "interface_energy_J_per_m2": -0.77, "depth_of_the_deepest_atom_whose_bonding_differs_from_the_bulks_angstrom": 3.8, "k_mesh": [4, 4, 1], "largest_force_eV_per_angstrom": 0.095, "relaxation_settled": true, "thickest_mixed_layer_angstrom": 2.8, "contact_atoms": 46, "contact_atoms_over_3.6_angstrom_from_the_semiconductors": 23, "structure_from_the_learned_potential": {"lattice_angstrom": [[3.846, 5.44, 0.0], [-7.693, 5.44, 0.0], [1.554, -2.874, 38.303]], "species": ["Te", "Te", "Te", "Te", "Te", "Te", "Rh", "Rh", "Rh", "Rh", "Si", "Si", "Si", "Si", "Si", "Rh", "Rh", "Si", "Rh", "Rh", "Si", "Si", "Si", "Si", "Si", "Si", "Si", "Si", "Si", "Si", "Si", "Si", "Si", "Si", "Si", "Si", "Si", "Si", "Si", "Si", "Si", "Si", "Si", "Si", "Si", "Si", "Si", "Si", "Si", "Si", "Si", "Si", "Si", "Si", "Si", "Si", "Si", "Si", "Si", "Si", "Si", "Si", "Si", "Si", "Si", "Si", "Si", "Si", "Si", "Si", "Si", "Si", "Si", "Si", "Si", "Si", "Si", "Si", "Si", "Si", "Si", "Si", "Si", "Si", "Si", "Si", "Rh", "Rh", "Rh", "Si", "Rh", "Si", "Rh", "Si", "Si", "Si", "Si", "Rh", "Rh", "Rh", "Te", "Te", "Te", "Te", "Te", "Te", "Rh", "Rh", "Rh", "Rh", "Rh", "Rh", "Te", "Te", "Te", "Te", "Te", "Te", "Rh", "Rh", "Rh", "Rh", "Rh", "Rh"], "cartesian_positions_angstrom": [[1.777, 3.388, -16.154], [-4.781, 5.212, -16.049], [0.42, 7.038, -15.938], [-1.763, 4.298, -14.97], [-2.701, 7.788, -14.638], [-0.304, 0.765, -14.538], [2.821, 3.595, -13.746], [-5.872, 4.768, -13.627], [-0.23, 3.15, -13.074], [-0.304, 7.628, -13.029], [0.377, 5.366, -12.461], [-6.007, 7.197, -12.65], [-3.895, 4.576, -12.371], [-3.664, 9.554, -11.847], [-2.136, 2.682, -11.788], [-1.809, 5.054, -11.404], [-3.834, 7.239, -11.292], [-1.641, 8.312, -11.266], [1.803, 3.935, -11.179], [-5.803, 5.398, -10.929], [-3.694, 5.229, -9.805], [0.22, 5.21, -9.768], [-5.766, 7.453, -9.822], [-1.986, 1.489, -9.693], [3.563, 5.314, -9.754], [-1.845, 6.771, -9.582], [-3.829, 4.084, -7.725], [-3.865, 9.526, -7.729], [0.018, 4.096, -7.68], [-1.907, 2.748, -7.703], [-1.917, 8.161, -7.671], [1.918, 2.725, -7.604], [-1.921, 6.808, -5.757], [-5.768, 6.763, -5.746], [-1.915, 1.37, -5.784], [-3.835, 5.436, -5.786], [-0.003, -0.013, -5.784], [0.002, 5.458, -5.768], [-3.846, 4.08, -3.846], [-3.846, 9.519, -3.846], [0.0, 4.08, -3.846], [-1.923, 8.159, -3.846], [1.923, 2.72, -3.846], [-1.923, 2.72, -3.846], [-1.923, 6.8, -1.923], [-5.77, 6.8, -1.923], [-1.923, 1.36, -1.923], [-3.846, 5.44, -1.923], [0.0, 0.0, -1.923], [0.0, 5.44, -1.923], [-3.846, 4.08, 0.0], [-3.846, 9.519, 0.0], [0.0, 4.08, 0.0], [-1.923, 8.159, 0.0], [1.923, 2.72, 0.0], [-1.923, 2.72, 0.0], [-1.923, 6.8, 1.923], [-5.77, 6.8, 1.923], [-1.923, 1.36, 1.923], [-3.846, 5.44, 1.923], [0.0, 0.0, 1.923], [0.0, 5.44, 1.923], [-3.846, 4.08, 3.846], [-3.846, 9.519, 3.846], [0.0, 4.08, 3.846], [-1.923, 8.159, 3.846], [1.923, 2.72, 3.846], [-1.923, 2.72, 3.846], [-1.917, 6.81, 5.764], [-5.774, 6.782, 5.766], [-1.936, 1.361, 5.802], [-3.834, 5.443, 5.787], [-0.016, 0.005, 5.749], [-0.008, 5.445, 5.761], [-3.897, 9.505, 7.641], [-0.013, 4.069, 7.655], [-1.912, 8.231, 7.67], [1.894, 2.699, 7.681], [-3.805, 4.09, 7.758], [-1.908, 2.688, 7.772], [-3.704, 5.645, 9.53], [-1.715, 6.916, 9.581], [-5.832, 6.72, 9.575], [-3.892, 10.737, 9.623], [-0.188, 5.163, 9.726], [-1.509, 1.834, 9.972], [-4.996, 3.65, 10.466], [-3.863, 8.894, 11.076], [1.672, 5.3, 11.134], [1.642, 2.816, 11.475], [-0.65, 3.564, 11.474], [-3.001, 4.073, 11.59], [-4.605, 6.255, 11.692], [-2.171, 7.561, 12.079], [-6.598, 4.996, 12.296], [-1.289, 1.534, 12.539], [0.206, 5.376, 12.962], [-2.129, 5.518, 13.161], [-4.749, 3.802, 13.262], [0.854, 1.65, 13.393], [-4.432, 6.162, 14.433], [0.766, 7.574, 14.382], [1.52, 3.907, 14.765], [-2.255, 8.763, 15.822], [-1.462, 5.073, 15.907], [-0.01, 1.24, 15.955], [-5.91, 5.423, 17.496], [0.453, 3.647, 17.339], [-0.806, 7.227, 17.494], [-3.436, 6.594, 16.786], [3.198, 4.258, 16.692], [-2.093, 2.636, 16.705], [-3.724, 4.17, 18.244], [-5.165, 7.773, 18.404], [1.366, 5.951, 18.304], [-1.837, 6.891, 19.851], [-3.11, 10.481, 19.825], [-0.559, 3.253, 19.78], [1.21, 1.858, 21.273], [-0.121, 5.426, 21.318], [-1.474, 9.082, 21.414], [-3.986, 8.192, 20.67], [2.478, 6.294, 20.705], [-2.714, 4.515, 20.609]]}, "structure_relaxed_in_r2scan": {"lattice_angstrom": [[3.846, 5.44, 0.0], [-7.693, 5.44, 0.0], [1.525, -2.714, 38.294]], "species": ["Te", "Te", "Te", "Te", "Te", "Te", "Rh", "Rh", "Rh", "Rh", "Si", "Si", "Si", "Si", "Si", "Rh", "Rh", "Si", "Rh", "Rh", "Si", "Si", "Si", "Si", "Si", "Si", "Si", "Si", "Si", "Si", "Si", "Si", "Si", "Si", "Si", "Si", "Si", "Si", "Si", "Si", "Si", "Si", "Si", "Si", "Si", "Si", "Si", "Si", "Si", "Si", "Si", "Si", "Si", "Si", "Si", "Si", "Si", "Si", "Si", "Si", "Si", "Si", "Si", "Si", "Si", "Si", "Si", "Si", "Si", "Si", "Si", "Si", "Si", "Si", "Si", "Si", "Si", "Si", "Si", "Si", "Si", "Si", "Si", "Si", "Si", "Si", "Rh", "Rh", "Rh", "Si", "Rh", "Si", "Rh", "Si", "Si", "Si", "Si", "Rh", "Rh", "Rh", "Te", "Te", "Te", "Te", "Te", "Te", "Rh", "Rh", "Rh", "Rh", "Rh", "Rh", "Te", "Te", "Te", "Te", "Te", "Te", "Rh", "Rh", "Rh", "Rh", "Rh", "Rh"], "cartesian_positions_angstrom": [[1.786, 3.348, -16.104], [-4.84, 5.201, -16.021], [0.371, 6.959, -15.931], [-1.82, 4.189, -14.936], [-2.695, 7.713, -14.645], [-0.321, 0.746, -14.532], [2.829, 3.449, -13.7], [-5.836, 4.739, -13.593], [-0.212, 3.155, -13.052], [-0.285, 7.67, -13.042], [0.374, 5.416, -12.431], [-6.042, 7.124, -12.62], [-3.876, 4.594, -12.297], [-3.67, 9.554, -11.849], [-2.117, 2.688, -11.75], [-1.769, 5.05, -11.34], [-3.848, 7.24, -11.308], [-1.634, 8.328, -11.279], [1.79, 3.942, -11.2], [-5.833, 5.395, -10.915], [-3.721, 5.244, -9.785], [0.244, 5.206, -9.746], [-5.758, 7.453, -9.824], [-1.978, 1.489, -9.668], [3.519, 5.276, -9.755], [-1.857, 6.778, -9.607], [-3.827, 4.103, -7.706], [-3.876, 9.519, -7.728], [0.019, 4.107, -7.669], [-1.908, 2.762, -7.694], [-1.919, 8.163, -7.682], [1.908, 2.718, -7.593], [-1.92, 6.81, -5.76], [-5.773, 6.761, -5.735], [-1.914, 1.374, -5.784], [-3.84, 5.446, -5.768], [-0.004, -0.018, -5.782], [0.003, 5.462, -5.761], [-3.846, 4.08, -3.846], [-3.846, 9.519, -3.846], [0.0, 4.08, -3.846], [-1.923, 8.159, -3.846], [1.923, 2.72, -3.846], [-1.923, 2.72, -3.846], [-1.923, 6.8, -1.923], [-5.77, 6.8, -1.923], [-1.923, 1.36, -1.923], [-3.846, 5.44, -1.923], [0.0, 0.0, -1.923], [0.0, 5.44, -1.923], [-3.846, 4.08, 0.0], [-3.846, 9.519, 0.0], [0.0, 4.08, 0.0], [-1.923, 8.159, 0.0], [1.923, 2.72, 0.0], [-1.923, 2.72, 0.0], [-1.923, 6.8, 1.923], [-5.77, 6.8, 1.923], [-1.923, 1.36, 1.923], [-3.846, 5.44, 1.923], [0.0, 0.0, 1.923], [0.0, 5.44, 1.923], [-3.846, 4.08, 3.846], [-3.846, 9.519, 3.846], [0.0, 4.08, 3.846], [-1.923, 8.159, 3.846], [1.923, 2.72, 3.846], [-1.923, 2.72, 3.846], [-1.91, 6.778, 5.727], [-5.767, 6.757, 5.747], [-1.906, 1.357, 5.809], [-3.84, 5.44, 5.774], [-0.007, -0.03, 5.786], [0.024, 5.444, 5.742], [-3.842, 9.473, 7.707], [0.074, 4.018, 7.583], [-1.887, 8.177, 7.6], [1.956, 2.653, 7.652], [-3.8, 4.046, 7.689], [-1.863, 2.725, 7.757], [-3.812, 5.631, 9.548], [-1.687, 6.693, 9.387], [-5.931, 6.768, 9.606], [-3.905, 10.647, 9.753], [-0.025, 5.079, 9.624], [-2.162, 2.299, 10.124], [-4.357, 3.394, 10.2], [-3.743, 9.09, 11.498], [1.801, 5.516, 11.059], [1.659, 2.987, 11.388], [-0.585, 3.832, 11.577], [-2.949, 4.337, 11.781], [-4.576, 6.418, 11.688], [-2.022, 7.519, 11.638], [-6.65, 5.418, 12.436], [-1.226, 1.755, 12.494], [0.389, 5.562, 12.985], [-1.949, 5.862, 13.178], [-4.957, 3.829, 12.984], [0.859, 1.961, 13.491], [-4.447, 6.191, 14.407], [0.616, 7.81, 14.382], [1.593, 4.15, 14.84], [-2.515, 8.84, 15.944], [-1.476, 5.21, 15.928], [-0.055, 1.466, 15.988], [-5.997, 5.528, 17.542], [0.378, 3.765, 17.389], [-0.904, 7.318, 17.498], [-3.528, 6.56, 16.84], [3.039, 4.57, 16.915], [-2.18, 2.818, 16.718], [-3.843, 4.254, 18.299], [-5.213, 7.872, 18.428], [1.274, 6.118, 18.342], [-1.904, 6.998, 19.877], [-3.261, 10.588, 19.815], [-0.585, 3.382, 19.813], [1.164, 1.874, 21.315], [-0.136, 5.574, 21.305], [-1.517, 9.254, 21.401], [-4.036, 8.28, 20.7], [2.393, 6.503, 20.676], [-2.747, 4.594, 20.598]]}}], "notes_on_the_results": {"notes": ["in all of its cells the two crystals have mixed, so the interface isn't abrupt: the barrier there is that of the mixed layer found, and not of the contact's own crystal and face, and the interface energy includes the heat of that reaction, as far as this thin cell and short search let it go", "the search could add or remove atoms at the chemical potentials given, as if from a reservoir, and the interface energy includes what that gained; had the two crystals been their only source, with pure elements left over, the same cells would give −0.30 J/m², or less if those elements reacted in turn"]}, "run_times": ["structure search with the learned potential PET-MAD, 2 runs (83 to 124 atoms): 433 to 654 s each on 16 vCPUs (AMD EPYC).", "r²SCAN relaxation in our DFT code, 2 runs (83 to 124 atoms): 88 to 745 s each on 16 vCPUs (Intel Xeon).", "r²SCAN single point in our DFT code (83 atoms): 256 s on 16 vCPUs (Intel Xeon).", "r²SCAN single point in our DFT code (124 atoms): 114 s on 16 vCPUs (AMD EPYC)."]}